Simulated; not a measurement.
{"formula": "Mg3Se2S", "space_group": "Cc", "property": "lattice thermal conductivity", "of": {"temperature_K": 300}, "method": {"name": "the phonons' Boltzmann equation with three-phonon, four-phonon and isotope scattering, and wave-like tunnelling between branches, on forces from r²SCAN+rVV10", "program": "The DFT code, phono3py 4.13 and FourPhonon 1.3, with our own scripts for the force constants", "known_error": "In our test of r²SCAN near 300 K on 44 crystals that are bonded in three dimensions, it lay typically 13% above single crystals' measured values and 50% above polycrystals', and one in ten was off by a factor of 2."}, "notes": ["Se and S are ordered here on sites with like surroundings, over which a real sample may mix them at random. The conductivity is the ordered model's. Scattering by disorder is left out, so the disordered alloy's may be several times lower, above all where it mixes unlike masses.", "The conductivity is a mean over directions, for the perfect lattice as it is at 0 K, whether or not that survives to this temperature.", "The force constants were fitted to the forces in 142 randomly displaced supercells, with Born charges found by perturbation theory with r²SCAN.", "The strongest bonds set the cubic forces' share, which says little of a loosely held atom.", "The carriers' medians are weighted by the heat that each mode carries, and that of the free path needn't be the product of the other two. These medians follow whichever modes still carry the heat, so more scattering can raise them.", "Branches are counted from the lowest at each wavevector.", "The phonons' mesh has 810 wavevectors, and a listed mode's share of the heat is that of all its equivalent wavevectors together. The modes nearest Γ also stand for the longer waves that the mesh misses, so their shares, and those of the lowest frequencies, depend on the mesh.", "Tunnelling between branches is in the conductivity, and is left out of the shares of the heat and of the medians.", "The grains' walls are taken to scatter every phonon. The values by axis within one grain have the bulk crystal's tunnelling.", "This cell is nearly made up of copies of a smaller one, whose branches it folds together, so tunnelling's share isn't settled. In our test, on structures that a learned potential relaxed and with its forces, practically pure MgO, Si and AlN in cells of 16 to 64 atoms got 11 to 25% less conductivity than in their own cells, and up to 22% of it counted as tunnelling, against under 1%.", "An element's sites are numbered in the order in which the structure lists them.", "Wavevectors q are in the reciprocal axes of the conventional cell.", "The remaining notes are on the crystal's structure and ground state.", "The gap in r²SCAN+rVV10 is typically 20 to 30% too narrow, by our tests."], "values": {"conductivity_W_per_m_K": 12, "conductivity_by_axis_W_per_m_K": {"a": 13, "b": 11, "c": 13}, "principal_conductivities_W_per_m_K": [11, 12, 13], "isotopically_pure_conductivity_W_per_m_K": 13, "conductivity_in_100_nm_grains_W_per_m_K": 5.9, "conductivity_by_axis_within_one_100_nm_grain_W_per_m_K": {"a": 6.1, "b": 5.3, "c": 6.3}, "frequency_below_which_heat_is_carried_in_100_nm_grains_cm-1": {"50%": 62, "90%": 125}, "percent_of_heat_by_the_lowest_three_branches_in_100_nm_grains": 57, "lattice_thermal_diffusivity_mm2_per_s": 8.1, "isochoric_heat_capacity_MJ_per_m3_K": 1.51, "heat_carriers": {"median_free_path_nm": 130, "median_speed_km_per_s": 2.7, "median_lifetime_ps": 45, "percent_of_heat_capacity_that_carries_half_the_heat": 1.2}, "frequency_below_which_heat_is_carried_cm-1": {"50%": 47, "90%": 102}, "percent_of_heat_by_frequency_cm-1": {"0 to 40": 39, "40 to 60": 29, "60 to 80": 15, "80 to 100": 6, "100 to 120": 4, "120 to 140": 2, "over 140": 4}, "percent_of_heat_by_branch": {"1": 24, "2": 30, "3": 21, "4": 4, "5": 3, "6": 2, "7 to 36": 15}, "modes_that_carry_the_most_heat": [{"branch": 3, "at": "q = (1/9, 0, 0)", "equivalent_wavevectors": 2, "frequency_cm-1": 31, "speed_km_per_s": 5.6, "lifetime_ps": 130, "percent_of_heat": 2.2}, {"branch": 3, "at": "q = (0, 1/5, 0)", "equivalent_wavevectors": 2, "frequency_cm-1": 28, "speed_km_per_s": 5.2, "lifetime_ps": 140, "percent_of_heat": 2.0}, {"branch": 3, "at": "q = (1/9, 1/5, 0)", "equivalent_wavevectors": 4, "frequency_cm-1": 39, "speed_km_per_s": 5.1, "lifetime_ps": 78, "percent_of_heat": 1.8}, {"branch": 3, "at": "q = (0, 0, 1/9)", "equivalent_wavevectors": 2, "frequency_cm-1": 31, "speed_km_per_s": 5.6, "lifetime_ps": 110, "percent_of_heat": 1.8}, {"branch": 3, "at": "q = (1/9, 1/5, −1/9)", "equivalent_wavevectors": 4, "frequency_cm-1": 46, "speed_km_per_s": 5.4, "lifetime_ps": 64, "percent_of_heat": 1.7}, {"branch": 3, "at": "q = (0, 1/5, 1/9)", "equivalent_wavevectors": 4, "frequency_cm-1": 39, "speed_km_per_s": 5.0, "lifetime_ps": 72, "percent_of_heat": 1.6}, {"branch": 2, "at": "q = (1/9, 1/5, 0)", "equivalent_wavevectors": 4, "frequency_cm-1": 23, "speed_km_per_s": 3.3, "lifetime_ps": 150, "percent_of_heat": 1.5}, {"branch": 3, "at": "q = (1/9, 0, −1/9)", "equivalent_wavevectors": 2, "frequency_cm-1": 30, "speed_km_per_s": 4.7, "lifetime_ps": 99, "percent_of_heat": 1.2}], "heat_capacity_weighted_anharmonic_linewidth_percent_of_frequency": 0.78, "cubic_forces_at_classical_thermal_displacements_percent_of_harmonic": 22, "four_phonon_percent_of_heat_carrying_phonons_scattering": 10, "tunnelling_percent_of_conductivity": null}, "structure": {"cell": {"a": 7.143, "b": 12.379, "c": 7.138, "beta": 109.4}, "sites": [["Mg", "4a", 0, 0.0774, 0], ["Mg", "4a", 0.0032, 0.2436, 0.5133], ["Mg", "4a", 0.0176, 0.4162, 0.0138], ["Se", "4a", 0.3811, 0.0839, 0.1337], ["Se", "4a", 0.3824, 0.2525, 0.6336], ["S", "4a", 0.3818, 0.4186, 0.1342]], "relaxed_in": "r²SCAN+rVV10", "starting_structure": "a calculated one from the Alexandria database"}, "ground_state": {"method": "r²SCAN+rVV10", "program": "dft", "energy_above_hull_meV_per_atom": 39, "magnetic_order": "none"}, "notes_on_the_results": {"notes": ["The direction of the lowest principal value lies along b.", "The conductivity would be 12% higher without four-phonon scattering, and 1% lower in the relaxation-time approximation.", "Our own correction for the longest sound waves, which phono3py's mesh samples poorly, gives 10% of the conductivity.", "By the fitted force constants, the lowest optical mode at Γ is 62 cm⁻¹, moving the atoms mostly along a, with 68% of its kinetic energy on Se (37% on Se1 and 31% on Se2) and 25% on Mg (10% on Mg1); and the lowest mode of the waves that double the cell, at q = (0, 0, 1/2), is 47 cm⁻¹, moving the atoms mostly along a, with 63% of its kinetic energy on Se (32% on Se1 and 31% on Se2), 27% on Mg and 10% on S.", "A separate calculation of its harmonic spectrum, by frozen waves, found no imaginary mode at its own wavevectors."]}, "run_times": {"this_property": ["Drawing of randomly displaced supercells: 1 s on 4 vCPUs (Intel Xeon).", "r²SCAN+rVV10 single point, 146 runs: from 9 s (36 atoms, 2×2×2 k-mesh) to 30 s (60 atoms, 9 k-points) on 16 vCPUs, summing to 40 min.", "r²SCAN DFPT permittivity and Born charges with their ground state (12 atoms, 36 k-points, further k-points of its own for the field's response): 87 s on 4 vCPUs (Intel Xeon Platinum 8259CL).", "phono3py and FourPhonon, phonon Boltzmann transport with three-phonon scattering and randomly sampled four-phonon processes, after a fit of force constants to given forces (12 atoms, 810 three-phonon q-points): 9.5 min on 16 vCPUs (AMD EPYC).", "Together these used 13 vCPU-hours."]}}